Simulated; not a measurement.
{"formula": "Sr3Fe2O6", "space_group": "I4/mmm", "property": "phonon spectrum", "method": {"name": "harmonic phonons by finite displacements in r²SCAN+U", "program": "The DFT code for the forces and phonopy 4.13 for the interpolation, with our own scripts for the force constants and sums", "known_error": "In our tests of r²SCAN on magnetic insulators, mostly with a U, the highest optical frequency at Γ, without any longitudinal shift, was typically 1% from the measured one and at worst 35% (17 crystals), and the entropy, which lacks the spins' part, up to 22% too low (4)."}, "notes": ["The force constants are from frozen waves at 8 distinct wavevectors, on a superlattice that is at least 11 Å across.", "Its magnetic state has less symmetry than its space group, as has any distortion that comes with it, which can split modes, and where it makes two kinds of one named point, the softer is listed.", "The LO–TO splitting is from Born charges and ε∞ found by perturbation theory with PBEsol+U, on the crystal as relaxed in PBEsol+U, with a U of 3.5 eV on Fe, so the longitudinal modes and the highest frequency are less sure than the rest.", "The optical frequencies at Γ are without the shift of the longitudinal modes.", "The sums over the modes are given whether or not the crystal survives to each temperature, and leave out anharmonicity, thermal expansion and the spins' part.", "An instability between the calculated wavevectors could be missed, as could a weak one to a uniform strain.", "The Debye temperature is that of a Debye spectrum with the same mean frequency, and can lie far from the usual one, which rests on the sound waves.", "The dispersion's lines are in the reciprocal axes of the conventional cell, and run from Γ up to the wave that doubles the primitive cell. A point with * is interpolated, which is least sure for the lowest branches, and can make a real mode imaginary. At ζ = 0 the longitudinal modes have their shift for that direction. The moments make some equivalent directions unlike. Each line is only one of those, and its indices don't say which.", "Wavevectors q are in the reciprocal axes of the conventional cell.", "The remaining notes are on the crystal's structure and ground state.", "In our tests on oxides, the gap in r²SCAN with a U missed measured ones by 0.5 eV on average, and was about as often too wide as too narrow.", "r²SCAN+U can choose the wrong magnetic order, or give one to a crystal that really has none."], "caution": "The crystal's structure or ground state is in some doubt; see the notes after the results.", "values": {"has_imaginary_modes": false, "highest_frequency_cm-1": 689, "optical_frequencies_at_gamma_cm-1": [85, 85, 112, 112, 154, 155, 166, 166, 177, 178, 192, 207, 213, 228, 228, 248, 249, 269, 304, 304, 310, 310, 380, 437, 535, 535, 537, 537, 622, 648], "highest_longitudinal_frequency_at_gamma_cm-1": 682, "frequencies_at_zone_boundary_cm-1": {"q = (0, 0, 1)": [52, 52, 56, 56, 97, 110, 117, 117, 149, 149, 175, 175, 186, 213, 224, 225, 231, 240, 249, 250, 270, 304, 304, 310, 310, 440, 447, 535, 535, 537, 537, 648, 689], "q = (1/2, 0, 1/2)": [105, 105, 107, 121, 123, 127, 131, 136, 169, 172, 174, 185, 197, 208, 214, 253, 253, 295, 308, 326, 337, 341, 359, 368, 372, 417, 458, 505, 509, 548, 550, 632, 641], "q = (1/2, 1/2, 0)": [111, 112, 122, 122, 128, 130, 130, 142, 151, 166, 169, 184, 191, 205, 207, 243, 246, 304, 312, 320, 330, 340, 349, 351, 352, 352, 358, 465, 495, 562, 563, 677, 681]}, "dispersion_cm-1": {"(ζ, 0, 0)": {"ζ = 0": [0, 0, 0, 85, 86, 112, 119, 154, 155, 166, 177, 178, 186, 192, 207, 213, 228, 231, 248, 249, 269, 304, 311, 311, 380, 420, 437, 535, 535, 537, 619, 622, 648], "ζ = 1/2*": [105, 105, 113, 113, 123, 125, 127, 143, 170, 172, 174, 182, 198, 208, 215, 253, 253, 295, 308, 326, 337, 341, 359, 368, 372, 417, 458, 505, 509, 547, 550, 632, 641], "ζ = 1": [52, 52, 56, 56, 97, 110, 117, 117, 149, 149, 175, 175, 186, 213, 224, 225, 231, 240, 249, 250, 270, 304, 304, 310, 310, 440, 447, 535, 535, 537, 537, 648, 689]}, "(ζ, ζ, 0)": {"ζ = 0": [0, 0, 0, 85, 86, 112, 119, 154, 155, 166, 177, 178, 186, 192, 207, 213, 228, 231, 248, 249, 269, 304, 311, 311, 380, 420, 437, 535, 535, 537, 619, 622, 648], "ζ = 1/4*": [74, 94, 107, 114, 120, 122, 135, 139, 154, 160, 161, 181, 205, 225, 227, 229, 250, 290, 293, 299, 306, 312, 318, 347, 387, 427, 448, 451, 472, 552, 591, 662, 671], "ζ = 1/2": [111, 112, 122, 122, 128, 130, 130, 142, 151, 166, 169, 184, 191, 205, 207, 243, 246, 304, 312, 320, 330, 340, 349, 351, 352, 352, 358, 465, 495, 562, 563, 677, 681]}, "(0, 0, ζ)": {"ζ = 0": [0, 0, 0, 85, 86, 112, 112, 154, 155, 166, 166, 177, 192, 192, 213, 228, 228, 248, 248, 249, 269, 304, 304, 311, 311, 437, 441, 535, 535, 537, 537, 648, 682], "ζ = 1/2*": [28, 28, 53, 76, 76, 115, 115, 148, 151, 151, 171, 171, 186, 213, 216, 226, 226, 246, 249, 249, 270, 304, 304, 310, 310, 438, 444, 535, 535, 537, 537, 648, 686], "ζ = 1": [52, 52, 56, 56, 97, 110, 117, 117, 149, 149, 175, 175, 186, 213, 224, 225, 231, 240, 249, 250, 270, 304, 304, 310, 310, 440, 447, 535, 535, 537, 537, 648, 689]}}, "density_of_states": {"bin_width_cm-1": 40, "percent_of_modes": [0, 2, 12, 15, 10, 9, 7, 9, 10, 4, 3, 4, 3, 3, 3, 1, 5, 0]}, "mean_frequency_cm-1": 289, "mean_frequency_by_element_cm-1": {"Sr": 141, "Fe": 272, "O": 368}, "debye_temperature_of_the_mean_frequency_K": 554, "widest_gap_cm-1": 0, "zero_point_energy_meV_per_atom": 53.7, "vibrational_free_energy_meV_per_atom": {"50 K": 54, "100 K": 52, "200 K": 40, "298 K": 21, "600 K": -79, "1000 K": -268}, "vibrational_entropy_J_per_K_mol_atoms": {"50 K": 1.4, "100 K": 6.0, "200 K": 15.5, "298 K": 23.2, "600 K": 38.9, "1000 K": 51.3}, "isochoric_heat_capacity_J_per_K_mol_atoms": {"50 K": 3.6, "100 K": 10.0, "200 K": 17.5, "298 K": 20.7, "600 K": 23.7, "1000 K": 24.5}, "isochoric_specific_heat_at_298_K_J_per_g_K": 0.485, "mean_on_site_force_constant_N_per_m": {"Sr": 119, "Fe": 293, "O": 152}, "rms_displacement_along_one_axis_at_298_K_Å": {"Sr": 0.078, "Fe": 0.065, "O": 0.091}, "rms_displacement_along_one_axis_at_0_K_Å": {"Sr": 0.039, "Fe": 0.037, "O": 0.06}, "rms_displacement_by_axis_at_298_K_Å": {"Sr": {"c": 0.072, "perpendicular to c": 0.081}, "Fe": {"c": 0.067, "perpendicular to c": 0.064}, "O": {"c": 0.093, "perpendicular to c": 0.09}}}, "structure": {"cell": {"a": 3.899, "c": 20.017}, "sites": [["Sr", "2a", 0, 0, 0], ["Sr", "4e", 0, 0, 0.1805], ["Fe", "4e", 0, 0, 0.3977], ["O", "4e", 0, 0, 0.3033], ["O", "8g", 0, 0.5, 0.0843]], "relaxed_in": "r²SCAN+U (U = 2.5 eV on Fe)", "starting_structure": "a calculated one from the Materials Project"}, "ground_state": {"method": "r²SCAN+U", "program": "dft", "energy_above_hull_meV_per_atom": 0, "magnetic_order": "antiferromagnetic"}, "notes_on_the_results": {"notes": ["The zone's boundary is listed only where a wave doubles the cell. The softest mode there has 57% of its kinetic energy on Sr, 25% on Fe and 19% on O, and moves the atoms mostly perpendicular to c. Sr moves furthest.", "The spectrum has no gap wider than 6 cm⁻¹.", "The forces are those of its calculated antiferromagnetic order at 0 K.", "The remaining notes are on the crystal's structure and ground state.", "Learned potentials relaxed some other structures of this formula and put them higher, and DFT didn't calculate them, so one may still be lower."]}, "run_times": {"this_property": ["r²SCAN+U single point, 31 runs (spin-polarised): from 19 s (22 atoms, 96 k-points) to 57 s (44 atoms, 48 k-points) on 16 vCPUs (AMD EPYC), summing to 19 min.", "r²SCAN+U single point, 38 runs (44 atoms, 48 k-points, spin-polarised): 38 s to 2.4 min each on 16 vCPUs, summing to 43 min.", "PBEsol+U single point (22 atoms, 32 k-points, spin-polarised): 15 s on 4 vCPUs (AMD EPYC).", "PBEsol+U single point (22 atoms, 128 k-points, spin-polarised): 14 s on 16 vCPUs (AMD EPYC).", "PBEsol+U relaxation (22 atoms, 32 k-points, spin-polarised, 6 steps): 12 s on 16 vCPUs (AMD EPYC).", "PBEsol+U single point with band energies, 2 runs (22 atoms, 128 k-points, spin-polarised): 15 s (bands at 28 k-points) and 18 s (bands at 62 k-points) on 16 vCPUs (AMD EPYC).", "PBEsol+U DFPT permittivity and Born charges with their ground state (22 atoms, 75 k-points, 144-point k-mesh for the field's response in a reduced basis, spin-polarised): 3.6 min on 16 vCPUs (AMD EPYC).", "phonopy, phonon spectrum and thermal properties from given force constants (11 atoms): 4 s on 4 vCPUs (AMD EPYC).", "phonopy, phonon density of states from given force constants (11 atoms): 3 s on 4 vCPUs (AMD EPYC).", "phonopy, phonon dispersion from given force constants (11 atoms): 2 s on 4 vCPUs (AMD EPYC).", "Together these used 18 vCPU-hours."]}}